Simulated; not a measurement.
{"formula": "Pd7Ga3", "space_group": "C2/m", "property": "vacancy", "of": {"defect": "Pd vacancy", "site": ["Pd", "4i", 0.206, 0, 0.6382], "charge": 0}, "method": {"name": "r²SCAN supercell, relaxed in a fixed cell", "program": "dft", "known_error": "In 25 pure metals the vacancy's energy was 0.3 eV from the measured one on average and up to 1.1 eV off; no alloy or metallic compound was checked, and of magnetic compounds only two oxides, whose O vacancies were 0.3 and 0.9 eV too high."}, "notes": ["It is in a supercell of 60 atoms that repeats every 9.7 Å.", "In the compound the chemical potential of Pd is at most its element's, and wherever it is lower, the vacancy costs less by as much.", "An element's sites are numbered in the order in which the structure lists them."], "values": {"formation_energy_with_its_atom_put_in_its_element_eV": 1.29, "the_same_with_no_atom_moved_eV": 1.44, "element_as": "fcc Pd (space group Fm-3m, ferromagnetic in r²SCAN, unlike the real metal; the moments lower that metal by about 10 meV per Pd atom)", "change_of_net_moment_muB": 0.0}, "structure": {"cell": {"a": 13.609, "b": 4.073, "c": 5.474, "beta": 105.06}, "sites": [["Pd", "2a", 0, 0, 0], ["Pd", "4i", 0.206, 0, 0.6382], ["Pd", "4i", 0.3735, 0, 0.1121], ["Pd", "4i", 0.4185, 0, 0.643], ["Ga", "2c", 0, 0, 0.5], ["Ga", "4i", 0.1911, 0, 0.1641]], "relaxed_in": "r²SCAN", "starting_structure": "a calculated one from the Materials Project"}, "ground_state": {"method": "r²SCAN", "program": "dft", "energy_above_hull_meV_per_atom": 1, "magnetic_order": "none"}, "notes_on_the_results": {"notes": ["Of the sites that DFT relaxed, the cheapest is Pd2.", "Relaxing moves the nearest atoms: 5 Ga by between 0.20 Å inwards and 0.04 Å outwards; 8 Pd by 0.03 Å inwards on average.", "A learned potential (PET-OMat) gave DFT its first guesses, and found no other low minimum by pushing the atoms around this vacancy. Also relaxed: Pd4, 0.03 eV higher (its largest move is Pd's 0.14 Å); Pd3, 0.10 eV higher (its largest move is Pd's 0.15 Å); Pd1, 0.11 eV higher (its largest move is Ga's 0.19 Å)."]}, "run_times": {"this_property": ["The learned potential PET-OMat, relaxations of a supercell with a vacancy (59 atoms, 4 defect positions): 32 s on 16 vCPUs (Intel Xeon).", "r²SCAN relaxation in a fixed cell, 5 runs (18 k-points): from 26 s (59 atoms, 4 steps) to 81 s (59 atoms, 3 steps) on 16 vCPUs, summing to 3.7 min.", "r²SCAN single point, 17 runs: from 19 s (59 atoms, 18 k-points) to 6.8 min (59 atoms, 175 k-points) on 16 vCPUs, summing to 33 min.", "r²SCAN single point (10 atoms, 108 k-points): 41 s on 4 vCPUs (Intel Xeon).", "Together these used 9.9 vCPU-hours.", "Its runs, timed or not, include those on the perfect crystal, but not any shared ones behind its element's energy."]}}